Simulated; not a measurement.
{"formula": "C6H14N2O2Si", "space_group": "P-1", "property": "band gap", "method": {"name": "HSE06, without phonons or spin–orbit coupling, but for the values that name the coupling", "program": "dft", "known_error": "In our tests on crystals of molecules or rare-gas atoms, HSE06's gap was 2 to 4.6 eV narrower than our G₀W₀'s and 3.8 narrower than one measured band gap, though 0.3 above one edge of absorption."}, "notes": ["Coordinates of k are in the reciprocal axes of the conventional cell."], "values": {"band_gap_eV": 5.93, "gap_type": "indirect", "valence_top_at": "zone-boundary point k = (0.5, 0.5, 0.5)", "conduction_bottom_at": "zone-boundary point k = (0, 0.5, 0)", "least_direct_gap_eV": 5.98, "least_direct_gap_at": "zone-boundary point k = (0, 0.5, 0)", "band_gap_with_spin_orbit_eV": 5.93}, "structure": {"cell": {"a": 6.889, "b": 7.248, "c": 10.456, "alpha": 90.79, "beta": 83.31, "gamma": 63.66}, "sites": [["N", "2i", 0.0713, 0.2193, 0.3862], ["N", "2i", 0.3146, 0.3447, 0.0206], ["H", "2i", -0.0343, 0.7649, 0.0493], ["H", "2i", 0.0768, 0.3202, 0.6854], ["H", "2i", 0.1366, 0.0593, 0.6612], ["H", "2i", 0.1929, 0.7263, 0.1272], ["H", "2i", 0.1858, 0.5833, 0.7748], ["H", "2i", 0.1649, 0.8359, 0.9749], ["H", "2i", 0.2706, 0.7859, 0.3959], ["H", "2i", 0.2638, 0.0158, 0.1342], ["H", "2i", 0.2991, 0.5318, 0.3993], ["H", "2i", 0.3144, 0.1491, 0.5779], ["H", "2i", 0.3175, 0.6582, 0.5415], ["H", "2i", 0.403, 0.3329, 0.7851], ["H", "2i", 0.445, 0.5566, 0.8014], ["H", "2i", 0.4027, 0.9558, 0.8287], ["Si", "2i", 0.3564, 0.1353, 0.1972], ["C", "2i", 0.0059, 0.2392, 0.5074], ["C", "2i", 0.1406, 0.7228, 0.0333], ["C", "2i", 0.1447, 0.1894, 0.613], ["C", "2i", 0.2351, 0.6795, 0.4562], ["C", "2i", 0.262, 0.5133, 0.9654], ["C", "2i", 0.328, 0.4936, 0.8231], ["O", "2i", 0.2416, 0.3795, 0.1576], ["O", "2i", 0.3043, 0.1422, 0.3568]], "relaxed_in": "r²SCAN+rVV10", "starting_structure": "a measured one from the Crystallography Open Database"}, "ground_state": {"method": "r²SCAN+rVV10", "program": "dft", "energy_above_hull_meV_per_atom": 368, "band_gap_eV": 4.78, "magnetic_order": "none"}, "notes_on_the_results": {"notes": ["Spin–orbit coupling doesn't change the gap in r²SCAN on this structure, and so is taken not to change HSE06's.", "The remaining notes are on the crystal's structure and ground state.", "Its volume ends 8% smaller than in the measured structure from which it began. The calculation leaves out thermal and zero-point expansion."]}, "run_times": {"this_property": ["HSE06 single point with band energies (50 atoms, 18 k-points, bands at 6 k-points): 22 s on 16 vCPUs (AMD EPYC).", "r²SCAN single point, 2 runs (50 atoms): 5 s (24 k-points) and 15 s (90 k-points) on 16 vCPUs (AMD EPYC).", "r²SCAN single point with band energies, 3 runs (50 atoms, 24 k-points): from 7 s (bands at 15 k-points) to 15 s (bands at 88 k-points) on 16 vCPUs (AMD EPYC), summing to 34 s.", "r²SCAN+SOC single point with band energies (50 atoms, 24 k-points, with a search for the band edges over many further k-points): 21 s on 16 vCPUs (AMD EPYC).", "Together these used 26 vCPU-minutes.", "Of these, the runs added for a study of the band edges with spin–orbit coupling (methods run: r²SCAN, r²SCAN+SOC) used 20 vCPU-minutes.", "A calculation may also rest on runs that weren't added for it."]}}